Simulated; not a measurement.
{"formula": "Sr3CaRhO6", "space_group": "R-3c", "property": "Raman spectrum", "method": {"name": "harmonic modes at Γ, from force constants by displacements in r²SCAN", "program": "The DFT code, with our own scripts for the modes and their symmetries", "known_error": "In our tests on 11 magnets with a gap, ten of them with a U, half of 62 measured Raman lines were met within 1.2%, and nine in ten within 3.8%."}, "notes": ["Only a few kinds of bond are examined in naming a mode's motion, so it may also stretch others.", "The magnetic order has less symmetry than the atoms, and the modes are averaged over its domains, so any splitting that it causes is left out.", "Scattering by magnons is left out.", "The remaining notes are on the crystal's structure and ground state.", "r²SCAN can choose the wrong magnetic order, or give one to a crystal that really has none."], "caution": "The crystal's structure or ground state is in some doubt; see the notes after the results.", "structure": {"cell": {"a": 9.716, "c": 11.435}, "sites": [["Sr", "18e", 0.3653, 0, 0.25], ["Ca", "6a", 0, 0, 0.25], ["Rh", "6b", 0, 0, 0], ["O", "36f", 0.0238, 0.1794, 0.395]], "relaxed_in": "r²SCAN", "starting_structure": "a calculated one from the Materials Cloud three-dimensional crystals database, as copied in the data set Massive Atomic Diversity"}, "values": {"lines_allowed_by_symmetry": 14, "strongest_line_cm-1": null, "strongest_line_percent_of_area": null, "strongest_line_efficiency_1e-9_per_cm_per_sr": null, "total_efficiency_1e-9_per_cm_per_sr": null, "lines": [{"frequency_cm-1": 117, "symmetry": "A1g", "kinetic_energy_and_motion": "Sr 100%"}, {"frequency_cm-1": 118, "symmetry": "Eg", "kinetic_energy_and_motion": "Sr 80%"}, {"frequency_cm-1": 127, "symmetry": "Eg", "kinetic_energy_and_motion": "Sr 77%"}, {"frequency_cm-1": 160, "symmetry": "Eg", "kinetic_energy_and_motion": "Sr 90%"}, {"frequency_cm-1": 212, "symmetry": "Eg", "kinetic_energy_and_motion": "Sr 50%, O 25%, Ca 25%"}, {"frequency_cm-1": 222, "symmetry": "A1g", "kinetic_energy_and_motion": "O 100%; turns RhO₆ groups"}, {"frequency_cm-1": 264, "symmetry": "Eg", "kinetic_energy_and_motion": "O 96%; turns RhO₆ groups"}, {"frequency_cm-1": 311, "symmetry": "Eg", "kinetic_energy_and_motion": "O 66%, Ca 33%"}, {"frequency_cm-1": 357, "symmetry": "Eg", "kinetic_energy_and_motion": "O 96%; bends RhO₆ groups"}, {"frequency_cm-1": 384, "symmetry": "Eg", "kinetic_energy_and_motion": "O 98%; bends RhO₆ groups"}, {"frequency_cm-1": 446, "symmetry": "A1g", "kinetic_energy_and_motion": "O 100%; bends RhO₆ groups"}, {"frequency_cm-1": 490, "symmetry": "Eg", "kinetic_energy_and_motion": "O 100%; stretches Rh–O antisymmetrically"}, {"frequency_cm-1": 527, "symmetry": "Eg", "kinetic_energy_and_motion": "O 98%; stretches Rh–O antisymmetrically"}, {"frequency_cm-1": 587, "symmetry": "A1g", "kinetic_energy_and_motion": "O 100%; stretches Rh–O symmetrically"}], "optical_modes_by_where_symmetry_allows_them": {"Raman": "4A1g + 10Eg", "infrared": "6A2u + 11Eu", "neither Raman nor infrared": "5A1u + 6A2g"}}, "ground_state": {"method": "r²SCAN", "program": "dft", "energy_above_hull_meV_per_atom": 0, "magnetic_order": "ferromagnetic"}, "notes_on_the_results": {"notes": ["The lines' areas aren't calculated. The DFT code gives a magnet's only in a GGA, and in PBEsol without a U this one has no gap, or almost none.", "A separate calculation of its harmonic spectrum, by frozen waves, found no imaginary mode at its own wavevectors.", "The remaining notes are on the crystal's structure and ground state.", "A distortion to a lower symmetry strains the crystal by up to 0.8% and shifts atoms by up to 0.04 Å, which is averaged out in the structure that is given.", "Without a U, the gap in r²SCAN of a compound with moments on an open d shell can be several times too narrow.", "The ground state leaves out spin–orbit coupling, which is strong on Rh, and can change or remove the moments, and with them the order and any gap."]}, "run_times": {"this_property": ["r²SCAN finite-difference Γ-point phonons with their ground state (22 atoms, 128 k-points, spin-polarised): 17 min on 16 vCPUs (AMD EPYC).", "PBEsol single point (22 atoms, 32 k-points, spin-polarised): 18 s on 4 vCPUs (AMD EPYC).", "Together these used 4.6 vCPU-hours."]}}